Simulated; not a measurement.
{"formula": "Sc6GeSe5", "space_group": "C2/m", "property": "Bader charges", "method": {"name": "r²SCAN, with Bader's analysis of the density", "program": "our DFT code", "known_error": "In our tests on over 100 crystals, our DFT code's and VASP's mean charges of an element differed by 0.01 e in the median, and by about 0.3 e at most, in perchlorates, where our DFT code's match a calculation with all the electrons."}, "notes": ["A Bader charge is not an oxidation state: in a salt it's usually smaller, and in an alloy it also counts how the atoms share the space.", "Our own script averages the atoms' charges, and gives any maximum of the density on a bond between two like atoms of a non-metal or metalloid to those atoms.", "Electrons between the atoms, as in an electride, count as an atom's unless the density has a maximum there."], "values": {"mean_charges_e": {"Sc": 1.6, "Ge": -2.07, "Se": -1.51}, "mean_basin_volumes_Å3": {"Sc": 11.5, "Ge": 30.1, "Se": 29.5}}, "structure": {"cell": {"a": 6.708, "b": 11.624, "c": 6.71, "beta": 109.44}, "sites": [["Sc", "4i", 0.2393, 0, 0.7583], ["Sc", "8j", 0.2404, 0.1602, 0.2417], ["Ge", "2a", 0, 0, 0], ["Se", "2d", 0, 0.5, 0.5], ["Se", "4g", 0, 0.3338, 0], ["Se", "4h", 0, 0.1699, 0.5]], "relaxed_in": "r²SCAN", "starting_structure": "a calculated one from the Alexandria database"}, "ground_state": {"method": "r²SCAN", "program": "our DFT code", "energy_above_hull_meV_per_atom": 0, "magnetic_order": "none"}, "run_times": {"this_property": ["Our DFT code, r²SCAN single point with Bader charges (12 atoms, 420 k-points): 16 s on 16 vCPUs (AMD EPYC)."]}}